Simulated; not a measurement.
{"series": "Loss of NMe2 from Ge(NMe2)3Z as a radical, in the gas", "what_changes": "the ligand Z, which stays", "about": "These values are gathered from the members' own records, and the series may have further members that aren't given here. A pair of members is compared in the methods that have both. The methods disagree on it if two put it in opposite orders, each by more than any stated margin, and it's otherwise too close to tell if one is within that margin. Signs are counted likewise. A percentage is null where the mean size is within the margin. Agreement between methods doesn't show that they're right.", "quantities": [{"quantity": "the reaction's enthalpy at 298 K, in kJ/mol", "methods_and_checks": ["Single points, in Gaussian bases, on PBE0-D3(BJ) structures, with shared vibrational and spin–orbit terms. CCSD(T) is in a triple-zeta basis, with MP2's correction to quadruple zeta. A member may never have been made. The check that follows covers only the members that are marked as within it. On 36 measured main-group bond enthalpies (nearly all to H, halogens or alkyls, and none of them to Ga or In), ωB97M-V is off by a mean of 10 kJ/mol (3.1%), and passes the marks that were set beforehand."], "members": [{"member": "GeH(NMe2)3 (Z = H)", "ωB97M-V": 305.2, "PBE0-D3(BJ)": 287.6, "r²SCAN-D4": 265.7, "ωB97M(2)": 316.3, "CCSD(T)": 317.2}, {"member": "GeMe(NMe2)3 (Z = Me)", "ωB97M-V": 309.5, "PBE0-D3(BJ)": 291.6, "r²SCAN-D4": 269.5, "ωB97M(2)": 319.1, "CCSD(T)": 320.0}, {"member": "GeCl(NMe2)3 (Z = Cl)", "ωB97M-V": 299.3, "PBE0-D3(BJ)": 280.3, "r²SCAN-D4": 257.2, "ωB97M(2)": 310.3, "CCSD(T)": 312.3}, {"member": "Ge(NH2)(NMe2)3 (Z = NH2, amido)", "ωB97M-V": 305.8, "PBE0-D3(BJ)": 285.8, "r²SCAN-D4": 262.2, "ωB97M(2)": 316.0, "CCSD(T)": 318.2}, {"member": "Ge(NMe2)4 (Z = NMe2, dimethylamido)", "ωB97M-V": 305.3, "PBE0-D3(BJ)": 283.3, "r²SCAN-D4": 257.6, "ωB97M(2)": 313.8, "CCSD(T)": 316.0}, {"member": "Ge(NMe2)3(OH) (Z = OH, hydroxo)", "ωB97M-V": 306.4, "PBE0-D3(BJ)": 286.4, "r²SCAN-D4": 261.4, "ωB97M(2)": 316.7, "CCSD(T)": 319.9}, {"member": "Ge(NMe2)3(OiPr) (Z = OiPr, isopropoxo)", "ωB97M-V": 311.1, "PBE0-D3(BJ)": 291.4, "r²SCAN-D4": 266.5, "ωB97M(2)": 319.9, "CCSD(T)": 323.5}], "agreement": {"margin": 4.0, "all methods": {"on_each_member's_sign": {"agree": 7, "disagree": 0}, "on_each_pair's_order": {"agree": 6, "disagree": 0, "too_close_to_tell": 15}}, "PBE0-D3(BJ) against ωB97M-V": {"on_each_member's_sign": {"agree": 7, "disagree": 0}, "on_each_pair's_order": {"agree": 9, "disagree": 0, "too_close_to_tell": 12}, "mean_difference": -19.5, "mean_absolute_difference_as_percent_of_the_mean_size": 6.4, "mean_absolute_difference_in_changes_between_members_as_percent_of_their_mean_size": 40.8}, "r²SCAN-D4 against ωB97M-V": {"on_each_member's_sign": {"agree": 7, "disagree": 0}, "on_each_pair's_order": {"agree": 9, "disagree": 0, "too_close_to_tell": 12}, "mean_difference": -43.2, "mean_absolute_difference_as_percent_of_the_mean_size": 14.1, "mean_absolute_difference_in_changes_between_members_as_percent_of_their_mean_size": 82.3}, "ωB97M(2) against ωB97M-V": {"on_each_member's_sign": {"agree": 7, "disagree": 0}, "on_each_pair's_order": {"agree": 7, "disagree": 0, "too_close_to_tell": 14}, "mean_difference": 9.93, "mean_absolute_difference_as_percent_of_the_mean_size": 3.2, "mean_absolute_difference_in_changes_between_members_as_percent_of_their_mean_size": 28.6}, "CCSD(T) against ωB97M-V": {"on_each_member's_sign": {"agree": 7, "disagree": 0}, "on_each_pair's_order": {"agree": 8, "disagree": 0, "too_close_to_tell": 13}, "mean_difference": 12.1, "mean_absolute_difference_as_percent_of_the_mean_size": 3.9, "mean_absolute_difference_in_changes_between_members_as_percent_of_their_mean_size": 31.0}}}, {"quantity": "the length of the bond that breaks, in Å", "methods_and_checks": ["Relaxed in PBE0-D3(BJ), in the DFT code. On 33 measured gas-phase bond lengths, PBE0-D3(BJ) is off by a mean of 0.009 Å (0.5%), and passes the marks that were set beforehand."], "members": [{"member": "GeH(NMe2)3 (Z = H)", "PBE0-D3(BJ)": 1.831}, {"member": "GeMe(NMe2)3 (Z = Me)", "PBE0-D3(BJ)": 1.837}, {"member": "GeCl(NMe2)3 (Z = Cl)", "PBE0-D3(BJ)": 1.818}, {"member": "Ge(NH2)(NMe2)3 (Z = NH2, amido)", "PBE0-D3(BJ)": 1.829}, {"member": "Ge(NMe2)4 (Z = NMe2, dimethylamido)", "PBE0-D3(BJ)": 1.831}, {"member": "Ge(NMe2)3(OH) (Z = OH, hydroxo)", "PBE0-D3(BJ)": 1.829}, {"member": "Ge(NMe2)3(OiPr) (Z = OiPr, isopropoxo)", "PBE0-D3(BJ)": 1.827}]}]}